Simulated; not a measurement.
{"formula": "ZrTa2N", "space_group": "P4/nmm", "property": "Raman spectrum", "method": {"name": "harmonic modes at Γ, from force constants by perturbation theory in r²SCAN", "program": "The DFT code, with our own scripts for the modes and their symmetries", "known_error": "In our tests on 8 metals, half of 23 measured Raman lines were met within 2.1%, but three were 13 to 15% off."}, "notes": ["Only a few kinds of bond are examined in naming a mode's motion, so it may also stretch others.", "The lines' areas aren't calculated.", "The k-points can move a metal's low modes far: in our tests a denser mesh raised one by half in one metal, and made a large imaginary one real in another.", "The values leave out spin–orbit coupling."], "caution": "Some of these results are doubtful; see the notes after them.", "values": {"lines_allowed_by_symmetry": 8, "strongest_line_cm-1": null, "strongest_line_percent_of_area": null, "strongest_line_efficiency_1e-9_per_cm_per_sr": null, "total_efficiency_1e-9_per_cm_per_sr": null, "lines": [{"frequency_cm-1": 77, "symmetry": "Eg", "kinetic_energy_and_motion": "Ta 91%"}, {"frequency_cm-1": 142, "symmetry": "A1g", "kinetic_energy_and_motion": "Ta 99%"}, {"frequency_cm-1": 163, "symmetry": "A1g", "kinetic_energy_and_motion": "Ta 97%"}, {"frequency_cm-1": 168, "symmetry": "Eg", "kinetic_energy_and_motion": "Ta 64%, Zr 35%"}, {"frequency_cm-1": 200, "symmetry": "Eg", "kinetic_energy_and_motion": "Zr 54%, Ta 45%"}, {"frequency_cm-1": 221, "symmetry": "A1g", "kinetic_energy_and_motion": "Zr 94%"}, {"frequency_cm-1": 452, "symmetry": "Eg", "kinetic_energy_and_motion": "N 97%; stretches Zr–N"}, {"frequency_cm-1": 545, "symmetry": "A1g", "kinetic_energy_and_motion": "N 96%; stretches Ta–N and Zr–N"}], "optical_modes_by_where_symmetry_allows_them": {"Raman": "4A1g + 4Eg", "infrared": "3A2u + 3Eu"}}, "structure": {"origin_choice": 2, "cell": {"a": 3.323, "c": 11.156}, "sites": [["Zr", "2c", 0.25, 0.25, 0.0991], ["Ta", "2c", 0.25, 0.25, 0.4263], ["Ta", "2c", 0.25, 0.25, 0.7122], ["N", "2c", 0.25, 0.25, 0.8998]], "relaxed_in": "r²SCAN", "starting_structure": "a calculated one from the Alexandria database"}, "ground_state": {"method": "r²SCAN", "program": "dft", "energy_above_hull_meV_per_atom": 36, "magnetic_order": "none"}, "notes_on_the_results": {"notes": ["In r²SCAN the crystal has no gap, so any laser would be in resonance.", "A separate calculation of its harmonic spectrum, by frozen waves, found no imaginary mode at its own wavevectors."]}, "run_times": {"this_property": ["r²SCAN DFPT Γ-point phonons with their ground state (8 atoms, 726 k-points): 6.1 min on 16 vCPUs (Intel Xeon)."]}}